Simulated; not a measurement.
{"formula": "Sc11Cu4In9", "space_group": "Cmmm", "property": "orbital make-up of the electronic states", "method": {"name": "r²SCAN, with Löwdin's projections of the states", "program": "our DFT code", "known_error": "In our tests on 61 crystals, our DFT code and VASP agreed within 0.05 eV on a centre and 1 point on a share nine times in ten, but another choice of orbitals often changes a share by 10 to 60% of itself, and typically moves a centre by 0.1 eV, or by 0.3 for an early metal's d and 0.7 for a metal's p."}, "notes": ["Our DFT code projects the states on free atoms' orbitals, made orthogonal by Löwdin's method, and our own script averages over energy, so counts and shares are approximate.", "A shell's centre is the mean energy of the middle 80% of its filled states, over all its element's atoms, and its marks are the means around their 10% and 90% points. Its count includes its share of the bonds, so a formally empty shell has one too.", "Energies are from the Fermi level, and states are counted down to −12 eV, or −17 for Sc 3d, In 5s and In 5p. A shell may have gaps between its marks, so its centre is a mean and needn't be a level. Weight in a distant band can pull a mark far out, and the centre too.", "Densities of states are of both spins, and are converged to about 5%, except beside narrow peaks and in dips. Those at the Fermi level are averaged over about 0.1 eV, so beside a steep edge they take in its tail.", "The rest of the states lies in shells that aren't named, such as most elements' outer s, or in no orbital, as between the atoms. Most metals' empty p shells aren't projected on, so their neighbours' counts and shares take in part of that weight.", "The d shell of Sc is wide enough to take in part of the neighbours' states, so its weight in the filled states and at the Fermi level can be too high.", "These states are calculated without spin–orbit coupling, which would split In 5p."], "caution": "The crystal's structure or ground state is in some doubt; see the notes after the results.", "values": {"filled_shells": {"Sc 3d": {"electrons_per_atom": 1.9, "centre_eV": -1.74, "lower_mark_eV": -4.8, "upper_mark_eV": -0.2}, "Cu 3d": {"electrons_per_atom": 9.6, "centre_eV": -3.66, "lower_mark_eV": -4.0, "upper_mark_eV": -3.1}, "In 5s": {"electrons_per_atom": 1.2, "centre_eV": -6.08, "lower_mark_eV": -8.1, "upper_mark_eV": -2.8}, "In 5p": {"electrons_per_atom": 2.6, "centre_eV": -2.63, "lower_mark_eV": -6.0, "upper_mark_eV": -0.8}}, "states_at_the_fermi_level_per_eV_per_atom": 0.55, "mean_states_per_eV_per_atom_in_ranges_from_the_fermi_level": {"−1.5 to 0 eV": 0.56, "−0.3 to 0 eV": 0.57, "0 to 0.3 eV": 0.59, "0 to 1.5 eV": 0.89}, "shares_at_the_fermi_level_percent": {"Sc 3d": 70, "In 5p": 16, "Cu 3d": 3, "In 5s": 2, "the rest": 9}, "states_at_the_fermi_level_per_eV_per_atom_of_its_element": {"Sc 3d": 0.84, "Cu 3d": 0.097, "In 5s": 0.026, "In 5p": 0.23}}, "structure": {"cell": {"a": 13.758, "b": 20.576, "c": 3.473}, "sites": [["Sc", "2a", 0, 0, 0], ["Sc", "4g", 0.309, 0, 0], ["Sc", "4i", 0, 0.1584, 0], ["Sc", "4i", 0, 0.3716, 0], ["Sc", "8p", 0.2444, 0.171, 0], ["Cu", "8q", 0.1495, 0.3999, 0.5], ["In", "2c", 0.5, 0, 0.5], ["In", "8q", 0.108, 0.2615, 0.5], ["In", "8q", 0.1456, 0.0733, 0.5]], "relaxed_in": "r²SCAN", "starting_structure": "a calculated one from the Alexandria database"}, "ground_state": {"method": "r²SCAN", "program": "our DFT code", "energy_above_hull_meV_per_atom": 6, "magnetic_order": "antiferromagnetic", "kind_of_order_is_decided_in_this_method": false}, "notes_on_the_results": {"notes": ["Within 1.5 eV of the Fermi level the density of states, per eV and atom and averaged over about 0.1 eV, is highest (1.44) at the upper end of that range. Within 1.5 eV of the Fermi level it is lowest (0.46) at −0.75 eV.", "The remaining notes are on the crystal's structure and ground state.", "The magnetic order is undecided, since the lowest states are too close to rank with confidence. DFT often gives a metal weak moments that the real one lacks, so this one's may not be real."]}, "run_times": {"this_property": ["Our DFT code, r²SCAN single point with density of states (48 atoms, 45 k-points, 360-point k-mesh for the density of states, spin-polarised): 16 min on 16 vCPUs (Intel Xeon)."]}}